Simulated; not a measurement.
{"formula": "Tl4TeBr2", "space_group": "I-42d", "property": "band gap", "method": {"name": "HSE06, without phonons or spin–orbit coupling, but for the values that name the coupling", "program": "dft", "known_error": "In our tests on ten halides of Tl or Pb, HSE06 without spin–orbit coupling missed the measured gap by 0.3 eV on average, either way."}, "notes": ["HSE06's band edges were sought on its k-mesh, at points where the ground state's bands lie at or near their edges, and where its own levels pointed to a narrower gap. So a place that symmetry doesn't fix is usually taken from those bands, and is only rough.", "The change that spin–orbit coupling makes to the gap is from HSE06 made self-consistent with it.", "In our tests on five halides of Tl or Pb, HSE06's gap with the coupling was 0.4 to 1.0 eV narrower than the measured one.", "Coordinates of k are in the reciprocal axes of the conventional cell."], "values": {"band_gap_eV": 1.51, "gap_type": "indirect", "valence_top_at": "near k = (0, 0, 0.27)", "conduction_bottom_at": "near k = (0.4, 0, 0)", "least_direct_gap_eV": 1.65, "least_direct_gap_at": "near k = (0.35, 0, 0)", "band_gap_with_spin_orbit_eV": 1.2, "least_direct_gap_with_spin_orbit_eV": 1.38}, "structure": {"cell": {"a": 9.708, "c": 10.026}, "sites": [["Tl", "16e", 0.0736, 0.1732, 0.2999], ["Te", "4a", 0, 0, 0], ["Br", "8d", 0.3581, 0.25, 0.125]], "relaxed_in": "r²SCAN+rVV10", "starting_structure": "a calculated one from the Alexandria database"}, "ground_state": {"method": "r²SCAN+rVV10", "program": "dft", "energy_above_hull_meV_per_atom": 27, "band_gap_eV": 1.31, "band_gap_with_spin_orbit_eV": 1.01, "magnetic_order": "none"}, "run_times": {"this_property": ["HSE06 single point with band energies, 2 runs (14 atoms): 52 s (32 k-points, bands at 5 k-points) and 54 s (2×2×2 k-mesh, bands at 4 k-points) on 16 vCPUs (Intel Xeon).", "HSE06+SOC single point with band energies (14 atoms, 2×2×2 k-mesh, bands at 4 k-points): 87 s on 32 vCPUs (Intel Xeon).", "Together these used 75 vCPU-minutes."]}}